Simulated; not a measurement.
{"material": "amorphous SiO₂/largely crystalline HfO₂ with an oxide layer of 50% Ba and 50% Mg", "family": "dipole layers between amorphous silica and largely crystalline hafnia", "design": {"dopant": "Ba", "codopant": "Mg", "share": 50}, "added_cations_1e14_per_cm2": {"Ba": 3.63, "Mg": 3.63}, "method": "Learned potentials made this structure. NEP89 quenched the two films, and PET-MAD relaxed them, and then, with every mass set to 25 u, melted the middle of the stack at 5000 K, held it at 3200 K for 4.5 ps, cooled it to 1400 K in 9 ps and then to 100 K, and relaxed it. r²SCAN at 500 eV (PAW, Γ point, dipole correction) then relaxed it for up to 12 steps, towards 0.12 eV/Å. Atoms tagged 0 stayed where the potentials put them, and those tagged 2 moved as one body. The undoped stacks' and crystalline oxides' values were calculated beforehand in the DFT code, with the same PAW files. A threshold shift is the vacuum step of a blank, which is the same stack with a layer of HfO₂, less this stack's.", "check_against_measurements": "This method missed its check: for six elements, differences between mean shifts were 0.32 V off, where 0.25 was allowed and predicting no change gives 0.44. That supports a large change's direction, and not its size. The other quantities are unchecked. No measured shift was compared for Ba.", "limits": "There is no silicon channel, gate metal or fixed charge, and the layer was put at the interface by hand. The potentials have no explicit long-range electrostatics. PET-MAD's energies favour large dipoles more than r²SCAN's do, so it probably exaggerates differences between layers. The slab's free faces can set its gap. The melt's height is fixed by an assumed volume for each oxide, which the added thickness mostly repeats.", "note": "This is one small glass. Its step scatters from glass to glass by 0.6 to 1.2 V, depending on the layer, so only the mean of many is a prediction. A state's shares are as the DFT code divides it among the atoms, and another division would give other shares.", "zero_of_the_shifts": "The blank only adds HfO₂ to HfO₂, which should shift nothing, yet its vacuum step lies 0.26 ± 0.05 V from that of the stack with no layer, for an unknown cause. So the zero of these shifts is unsure by about that much, and those from the blank were mostly more negative than the measured ones.", "threshold_shift_of_all_cells_V": {"mean": -0.983, "standard_error": 0.074, "cells": 128, "mean_from_the_stack_with_no_layer": -0.718}, "r2SCAN": {"vacuum_step_hafnia_less_silica_eV": -0.504, "slab_gap_eV": 3.872, "highest_filled_state_shares": {"O": 0.95, "Si": 0.0, "Hf": 0.03, "Mg": 0.01, "Ba": 0.01}, "lowest_empty_state_shares": {"O": 0.64, "Si": 0.12, "Hf": 0.07, "Mg": 0.04, "Ba": 0.14}, "threshold_shift_V": -0.792, "largest_force_left_eV_per_angstrom": 0.34, "dopants": {"Ba": {"effective_coordination_number": 5.09, "oxygen_bond_angstrom": 2.756, "share_of_its_oxygens_on_Si": 0.75, "share_of_its_oxygens_on_Hf": 0.45}, "Mg": {"effective_coordination_number": 4.18, "oxygen_bond_angstrom": 1.992, "share_of_its_oxygens_on_Si": 0.56, "share_of_its_oxygens_on_Hf": 0.44}}, "Si_O_Si_bridges": 40, "oxygens_on_one_Si": 16, "O_O_bonds": 0}, "structure_from_the_learned_potentials": {"cell_angstrom": [10.5, 10.5, 29.0], "elements": "O O Si O O O O Si O O O Si O O O Si O Si Si O O O O O O O Si O Si Si O O O Si O O Si O Si O Si O O O O Si O O Si O Si O O O O Si O O Si O O Si Si O O Si Si O Si Si O O O O Hf O O O O O O O O O Hf Hf O Hf Hf O O Hf O Hf O O O Hf O Hf Hf O O O O O O Hf Hf O O O Hf Hf O O Hf O Hf O O Hf O O O Hf O O O O Hf Hf O Hf O O O Hf O O O O Hf Hf Mg Mg Ba O Ba O Ba O Mg Ba O Mg O O O O", "tags": "1000100110000110010010110010011010101111100110011111001110000100111100112212111222122212111221121121212122212211121212112222122111122211211121211111111111111111", "positions_angstrom": [[6.408, 9.179, 9.913], [10.329, 9.98, 5.548], [3.38, 1.358, 6.251], [6.757, 5.049, 8.445], [0.837, 9.442, 9.993], [6.169, 8.656, 5.748], [4.841, 9.188, 7.93], [5.245, 4.419, 15.781], [2.721, 6.945, 11.481], [3.032, 5.545, 5.323], [8.821, 7.913, 5.624], [7.364, 7.682, 6.291], [7.902, 3.769, 6.476], [7.952, 7.534, 10.733], [3.126, 1.882, 10.489], [0.332, 0.782, 6.366], [10.494, 8.426, 7.656], [4.138, 2.084, 9.277], [10.331, 9.633, 8.746], [9.469, 2.91, 8.472], [8.736, 4.026, 10.757], [4.723, 3.605, 9.072], [4.67, 6.283, 9.697], [5.228, 0.862, 9.547], [10.488, 4.592, 6.768], [1.016, 7.548, 5.357], [10.037, 3.562, 9.876], [3.54, 8.05, 5.985], [9.413, 3.357, 6.912], [4.086, 7.381, 10.83], [7.809, 4.548, 13.183], [0.295, 0.471, 7.97], [0.38, 2.702, 10.98], [10.304, 8.426, 6.026], [3.85, 8.956, 10.159], [1.853, 0.997, 5.931], [0.276, 1.963, 12.456], [5.35, 7.572, 11.85], [2.164, 10.208, 13.326], [6.318, 5.555, 15.243], [0.852, 2.528, 15.344], [9.912, 2.078, 6.044], [6.963, 6.157, 5.988], [6.219, 4.636, 11.035], [0.642, 4.693, 9.264], [3.625, 4.202, 6.089], [1.872, 6.428, 7.488], [0.078, 1.112, 15.684], [7.704, 8.449, 9.366], [1.288, 0.671, 12.28], [5.573, 4.92, 9.578], [6.769, 2.372, 12.143], [3.558, 1.579, 7.858], [3.666, 2.724, 5.4], [6.777, 8.182, 16.432], [5.048, 9.773, 9.384], [4.7, 4.329, 17.509], [4.324, 0.111, 5.784], [2.386, 6.914, 6.005], [5.187, 4.408, 6.457], [7.48, 7.823, 7.891], [6.922, 8.003, 12.038], [4.714, 9.126, 6.329], [2.556, 3.998, 7.313], [9.348, 1.541, 12.885], [7.639, 5.768, 14.245], [7.432, 3.793, 11.788], [7.33, 0.431, 14.992], [6.7, 4.818, 6.834], [1.29, 4.928, 7.724], [7.349, 7.085, 13.311], [8.818, 9.604, 9.275], [6.456, 5.722, 23.613], [1.206, 8.476, 21.852], [2.678, 3.238, 18.117], [1.198, 5.749, 21.661], [8.561, 7.444, 18.414], [1.068, 2.784, 13.707], [3.987, 4.437, 14.815], [4.71, 8.478, 21.84], [4.708, 0.503, 21.655], [6.456, 0.472, 23.608], [6.401, 4.48, 19.802], [2.954, 5.724, 23.607], [9.959, 9.596, 22.15], [8.204, 1.759, 23.245], [2.972, 4.487, 19.837], [8.205, 7.008, 23.242], [1.253, 0.583, 19.565], [1.462, 10.09, 17.812], [8.137, 10.054, 18.006], [4.706, 1.761, 23.239], [4.705, 3.227, 21.85], [2.915, 8.382, 18.259], [8.15, 4.758, 17.888], [9.956, 8.161, 23.677], [4.709, 9.511, 18.015], [6.686, 3.213, 17.92], [6.454, 8.164, 23.664], [4.608, 5.837, 19.331], [4.706, 7.013, 23.234], [0.706, 2.39, 18.698], [6.454, 2.913, 23.674], [5.828, 1.768, 18.788], [1.202, 3.224, 21.849], [9.953, 5.719, 23.613], [8.212, 8.473, 21.852], [1.195, 9.717, 15.825], [9.951, 4.343, 22.142], [9.952, 2.911, 23.67], [6.257, 7.021, 19.469], [4.021, 6.784, 17.684], [7.992, 5.89, 19.549], [2.952, 4.344, 22.142], [9.939, 4.922, 19.823], [2.959, 8.163, 23.663], [1.347, 5.961, 19.584], [9.959, 0.471, 23.621], [8.64, 0.491, 16.362], [3.048, 7.065, 19.93], [2.953, 2.912, 23.669], [2.959, 9.596, 22.138], [8.211, 0.497, 21.664], [4.707, 5.748, 21.657], [1.303, 4.814, 17.874], [1.204, 1.76, 23.241], [2.96, 0.472, 23.606], [2.224, 2.715, 16.221], [2.511, 0.42, 14.743], [6.309, 9.739, 20.081], [4.733, 0.37, 19.565], [6.456, 4.345, 22.144], [8.202, 3.22, 21.85], [1.203, 7.01, 23.241], [0.948, 7.526, 18.477], [8.951, 6.125, 15.081], [8.203, 5.748, 21.66], [9.923, 3.728, 17.846], [3.114, 1.696, 19.224], [2.889, 9.772, 19.995], [1.201, 0.501, 21.66], [10.242, 9.881, 20.016], [6.462, 9.596, 22.139], [6.695, 8.701, 18.321], [2.418, 10.488, 10.701], [9.912, 8.873, 18.424], [5.274, 9.023, 14.749], [3.501, 10.07, 12.49], [0.339, 7.462, 11.587], [7.068, 9.502, 12.527], [1.947, 5.876, 15.523], [9.803, 9.101, 16.249], [7.628, 0.79, 13.037], [4.163, 2.454, 12.956], [2.522, 8.304, 16.196], [8.575, 7.503, 16.332], [10.391, 3.713, 15.906], [6.147, 3.085, 15.984], [1.193, 8.969, 13.766], [8.498, 2.254, 17.5]]}, "structure_after_r2SCAN": {"cell_angstrom": [10.5, 10.5, 29.0], "elements": "O O Si O O O O Si O O O Si O O O Si O Si Si O O O O O O O Si O Si Si O O O Si O O Si O Si O Si O O O O Si O O Si O Si O O O O Si O O Si O O Si Si O O Si Si O Si Si O O O O Hf O O O O O O O O O Hf Hf O Hf Hf O O Hf O Hf O O O Hf O Hf Hf O O O O O O Hf Hf O O O Hf Hf O O Hf O Hf O O Hf O O O Hf O O O O Hf Hf O Hf O O O Hf O O O O Hf Hf Mg Mg Ba O Ba O Ba O Mg Ba O Mg O O O O", "tags": "1000100110000110010010110010011010101111100110011111001110000100111100112212111222122212111221121121212122212211121212112222122111122211211121211111111111111111", "positions_angstrom": [[6.405, 9.216, 9.901], [10.329, 9.98, 5.548], [3.38, 1.358, 6.251], [6.757, 5.049, 8.445], [0.833, 9.425, 9.977], [6.169, 8.656, 5.748], [4.841, 9.188, 7.93], [5.537, 4.592, 15.576], [2.816, 6.843, 11.657], [3.032, 5.545, 5.323], [8.821, 7.913, 5.624], [7.364, 7.682, 6.291], [7.902, 3.769, 6.476], [7.999, 7.576, 10.656], [3.007, 2.037, 10.439], [0.332, 0.782, 6.366], [10.494, 8.426, 7.656], [4.084, 2.112, 9.284], [10.331, 9.633, 8.746], [9.469, 2.91, 8.472], [8.827, 4.101, 10.715], [4.723, 3.605, 9.072], [4.665, 6.221, 9.748], [5.05, 0.802, 9.64], [10.488, 4.592, 6.768], [1.016, 7.548, 5.357], [10.082, 3.556, 9.843], [3.54, 8.05, 5.985], [9.413, 3.357, 6.912], [4.119, 7.316, 10.89], [7.963, 4.559, 13.116], [0.295, 0.471, 7.97], [0.38, 2.591, 10.873], [10.304, 8.426, 6.026], [3.816, 8.782, 10.1], [1.853, 0.997, 5.931], [0.424, 1.932, 12.38], [5.425, 7.606, 11.837], [2.43, 10.201, 13.1], [6.744, 5.651, 15.23], [1.261, 2.573, 15.109], [9.912, 2.078, 6.044], [6.963, 6.157, 5.988], [6.284, 4.626, 11.026], [0.684, 4.682, 9.256], [3.625, 4.202, 6.089], [1.872, 6.428, 7.488], [0.514, 1.17, 15.502], [7.703, 8.505, 9.332], [1.291, 0.544, 12.206], [5.595, 4.896, 9.59], [6.931, 2.375, 12.044], [3.558, 1.579, 7.858], [3.666, 2.724, 5.4], [7.257, 8.3, 16.108], [4.982, 9.706, 9.421], [4.996, 4.602, 17.242], [4.324, 0.111, 5.784], [2.386, 6.914, 6.005], [5.187, 4.408, 6.457], [7.48, 7.823, 7.891], [6.999, 8.05, 11.972], [4.714, 9.126, 6.329], [2.556, 3.998, 7.313], [9.525, 1.639, 12.986], [7.931, 5.846, 14.098], [7.544, 3.822, 11.735], [7.566, 0.543, 14.891], [6.7, 4.818, 6.834], [1.29, 4.928, 7.724], [7.516, 7.112, 13.176], [8.799, 9.676, 9.21], [6.942, 5.868, 23.287], [1.692, 8.622, 21.527], [3.147, 3.428, 17.79], [1.684, 5.894, 21.336], [8.994, 7.522, 18.1], [1.409, 2.782, 13.452], [4.339, 4.717, 14.542], [5.196, 8.624, 21.515], [5.194, 0.649, 21.33], [6.942, 0.618, 23.283], [6.876, 4.62, 19.444], [3.439, 5.869, 23.281], [10.444, 9.742, 21.824], [8.69, 1.905, 22.92], [3.425, 4.634, 19.528], [8.691, 7.154, 22.917], [1.747, 0.744, 19.258], [2.03, 10.242, 17.528], [8.477, 10.111, 17.72], [5.192, 1.906, 22.914], [5.19, 3.372, 21.525], [3.438, 8.558, 18.024], [8.634, 4.878, 17.556], [10.442, 8.306, 23.352], [5.145, 9.858, 17.607], [7.157, 3.365, 17.551], [6.94, 8.309, 23.339], [5.159, 5.997, 19.087], [5.192, 7.159, 22.909], [1.165, 2.525, 18.386], [6.94, 3.059, 23.348], [6.37, 2.01, 18.576], [1.688, 3.37, 21.524], [10.439, 5.865, 23.287], [8.698, 8.619, 21.527], [1.63, 9.744, 15.653], [10.437, 4.488, 21.817], [10.438, 3.057, 23.345], [6.827, 7.151, 19.41], [5.055, 7.315, 17.583], [8.484, 5.991, 19.248], [3.438, 4.49, 21.817], [10.426, 5.016, 19.509], [3.445, 8.308, 23.338], [1.794, 6.089, 19.254], [10.445, 0.616, 23.296], [9.007, 0.55, 16.121], [3.522, 7.161, 19.545], [3.439, 3.058, 23.344], [3.445, 9.741, 21.813], [8.697, 0.643, 21.339], [5.193, 5.894, 21.332], [1.757, 4.986, 17.506], [1.69, 1.905, 22.916], [3.446, 0.617, 23.281], [2.677, 2.814, 15.885], [2.886, 0.421, 14.482], [6.727, 9.852, 19.735], [5.236, 0.588, 19.228], [6.942, 4.49, 21.819], [8.688, 3.365, 21.524], [1.689, 7.156, 22.916], [1.396, 7.72, 18.27], [9.355, 6.243, 14.725], [8.689, 5.893, 21.335], [10.382, 3.836, 17.544], [3.592, 1.871, 18.873], [3.403, 9.925, 19.686], [1.687, 0.647, 21.335], [10.715, 10.07, 19.686], [6.948, 9.741, 21.814], [6.983, 8.705, 18.024], [2.355, 10.627, 10.537], [10.274, 8.986, 18.192], [5.538, 9.217, 14.758], [3.662, 10.262, 12.123], [0.393, 7.513, 11.647], [7.197, 9.55, 12.451], [2.145, 6.0, 14.926], [10.24, 9.177, 16.016], [7.81, 0.844, 12.954], [4.338, 2.499, 12.903], [2.951, 8.279, 16.011], [9.013, 7.594, 16.062], [10.829, 3.81, 15.601], [6.316, 3.169, 15.728], [1.604, 8.887, 13.61], [8.923, 2.376, 17.157]]}, "run_times": ["melt and quench of 2 cells with the learned potential PET-MAD, 64 runs (160 atoms): 2,010 to 4,848 s each on 4 vCPUs (AMD EPYC, Intel Xeon).", "r²SCAN relaxation, 128 runs (160 atoms): 110 to 1,041 s each on 16 vCPUs (AMD EPYC, Intel Xeon).", "HSE06 single point, 4 runs (160 atoms): 398 to 559 s each on 16 vCPUs (AMD EPYC)."]}